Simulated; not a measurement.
{"formula": "BaCa2F8", "space_group": "C2/m", "property": "spin–orbit splittings at the band edges", "method": {"name": "r²SCAN with spin–orbit coupling", "program": "dft", "known_error": "In our tests on 11 semiconductors with no atom heavier than tellurium, r²SCAN's split-off energies were typically 5% under the measured ones (in Carrier and Wei, arXiv:cond-mat/0403409), while its gaps are usually too narrow, and its spin splittings have had only one test against measurement (Sakano et al., arXiv:1205.3005)."}, "notes": ["The bands, and so the gap, were made self-consistent with spin–orbit coupling, with no atom moved.", "The crystal has an inversion, which with time reversal keeps every level twofold, so no band's spins are split.", "Coordinates of k are in the reciprocal axes of the conventional cell.", "The remaining notes are on the crystal's structure and ground state.", "The gap of a halide in r²SCAN is typically 25 to 35% too narrow, by our tests."], "values": {"r²SCAN_gap_without_the_coupling_eV": 1.35, "r²SCAN_gap_with_the_coupling_eV": 1.34, "valence_top_at": "near k = (0.17, 0, 0.11)", "conduction_bottom_at": "zone-boundary point k = (0, 0, 0.5)", "valence_spin_splitting_meV": 0, "valence_spin_splitting_coefficient_α_eV_Å": 0, "conduction_spin_splitting_meV": 0, "conduction_spin_splitting_coefficient_α_eV_Å": 0}, "structure": {"cell": {"a": 6.823, "b": 11.217, "c": 4.233, "beta": 90.22}, "sites": [["Ba", "2a", 0, 0, 0], ["Ca", "4h", 0, 0.2863, 0.5], ["F", "4g", 0, 0.2399, 0], ["F", "4i", 0.4325, 0, 0.8631], ["F", "8j", 0.2071, 0.1208, 0.4954]], "relaxed_in": "r²SCAN", "starting_structure": "a calculated one from the Alexandria database"}, "ground_state": {"method": "r²SCAN", "program": "dft", "energy_above_hull_meV_per_atom": 87, "magnetic_order": "none"}, "notes_on_the_results": {"notes": ["Without the coupling, neither edge is a threefold level that lies clear of the other bands, so no split-off energy is given."]}, "run_times": {"this_property": ["r²SCAN+SOC single point with band energies (11 atoms, 60 k-points, with a search for the band edges over many further k-points): 10 s on 16 vCPUs (AMD EPYC)."]}}